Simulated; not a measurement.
{"series": "Core levels after adsorption of the carboxylic acids, RCOOH, on bare W(110)", "what_changes": "the group R", "about": "These values are gathered from the members' own records, and the series may have further members that aren't given here. A pair of members is compared in the methods that have both. The methods disagree on it if two put it in opposite orders, each by more than any stated margin, and it's otherwise too close to tell if one is within that margin. Signs are counted likewise. A percentage is null where the mean size is within the margin. Agreement between methods doesn't show that they're right.", "quantities": [{"quantity": "O 1s binding energy from the Fermi level, in eV", "methods_and_checks": ["Plane-wave PAW DFT in VASP 6.6.1, as the difference of total energies with and without a core hole, corrected on a surface for the hole's periodic images. Each functional takes the same structure, which r²SCAN+rVV10 in our DFT code relaxed, mostly from a learned potential's proposal. Each element's binding energies are tied to one measured line, so the functionals' agreement on their size shows little, and it's their changes between members that test them. The runs have a frozen core, and on our test molecules r²SCAN's 2p shifts of Al, Si, P and S were on average 6 to 7% larger than all-electron PySCF's, by up to 0.6 eV, and some metals' were off by as large a share or more. A small shift whose initial- and final-state parts nearly cancel can be off by a larger one. A member with unlike atoms of an element gives the sort that its note names. Unless the quantity names an element, that atom can be of another element from one member to the next, as the one that binds comes first. Outside metals each face has its own zero, its vacuum level, so a change of binding energy between faces includes that of their potentials, and spectra wouldn't show it as it stands. Members can differ in their site and coverage, and their own records have the known errors."], "members": [{"member": "HCOOH", "note": "1s of O in HCOOH, bonded to C, and to 2 W of the surface; its sort is unchecked against measurements", "r²SCAN": 531.59, "RPBE": 531.65, "PBEsol": 531.83}, {"member": "AcOH", "note": "1s of O in AcOH, bonded to C, and to 2 W of the surface; its sort is unchecked against measurements", "r²SCAN": 531.56, "RPBE": 531.61, "PBEsol": 531.8}, {"member": "EtCOOH", "note": "1s of O in EtCOOH, bonded to C, and to 2 W of the surface; its sort is unchecked against measurements", "r²SCAN": 531.55, "RPBE": 531.6, "PBEsol": 531.79}, {"member": "CF3COOH", "note": "1s of O in CF3COOH, bonded to C, and to 2 W of the surface; its sort is unchecked against measurements", "r²SCAN": 531.72, "RPBE": 531.74, "PBEsol": 531.93}], "agreement": {"margin": 0.1, "all methods": {"on_each_member's_sign": {"agree": 4, "disagree": 0}, "on_each_pair's_order": {"agree": 2, "disagree": 0, "too_close_to_tell": 4}}, "RPBE against r²SCAN": {"on_each_member's_sign": {"agree": 4, "disagree": 0}, "on_each_pair's_order": {"agree": 2, "disagree": 0, "too_close_to_tell": 4}, "mean_difference": 0.045, "mean_absolute_difference_as_percent_of_the_mean_size": 0.0, "mean_absolute_difference_in_changes_between_members_as_percent_of_their_mean_size": null}, "PBEsol against r²SCAN": {"on_each_member's_sign": {"agree": 4, "disagree": 0}, "on_each_pair's_order": {"agree": 2, "disagree": 0, "too_close_to_tell": 4}, "mean_difference": 0.232, "mean_absolute_difference_as_percent_of_the_mean_size": 0.0, "mean_absolute_difference_in_changes_between_members_as_percent_of_their_mean_size": null}}}, {"quantity": "shift of the named atom's line from the free molecule's, in eV", "methods_and_checks": ["Plane-wave PAW DFT in VASP 6.6.1, as the difference of total energies with and without a core hole, corrected on a surface for the hole's periodic images. Each functional takes the same structure, which r²SCAN+rVV10 in our DFT code relaxed, mostly from a learned potential's proposal. Each element's binding energies are tied to one measured line, so the functionals' agreement on their size shows little, and it's their changes between members that test them. The runs have a frozen core, and on our test molecules r²SCAN's 2p shifts of Al, Si, P and S were on average 6 to 7% larger than all-electron PySCF's, by up to 0.6 eV, and some metals' were off by as large a share or more. A small shift whose initial- and final-state parts nearly cancel can be off by a larger one. A member with unlike atoms of an element gives the sort that its note names. Unless the quantity names an element, that atom can be of another element from one member to the next, as the one that binds comes first. Outside metals each face has its own zero, its vacuum level, so a change of binding energy between faces includes that of their potentials, and spectra wouldn't show it as it stands. Members can differ in their site and coverage, and their own records have the known errors."], "members": [{"member": "HCOOH", "note": "1s of O in HCOOH, bonded to C, and to 2 W of the surface; counted from free HCOOH's O bonded to C; its sort is unchecked against measurements", "RPBE": -2.47, "PBEsol": -2.21}, {"member": "AcOH", "note": "1s of O in AcOH, bonded to C, and to 2 W of the surface; counted from free AcOH's O bonded to C; its sort is unchecked against measurements", "RPBE": -1.8, "PBEsol": -1.55}, {"member": "EtCOOH", "note": "1s of O in EtCOOH, bonded to C, and to 2 W of the surface; counted from free EtCOOH's O bonded to C; its sort is unchecked against measurements", "RPBE": -1.67, "PBEsol": -1.42}, {"member": "CF3COOH", "note": "1s of O in CF3COOH, bonded to C, and to 2 W of the surface; counted from free CF3COOH's O bonded to C; its sort is unchecked against measurements", "RPBE": -2.86, "PBEsol": -2.64}]}, {"quantity": "C 1s binding energy from the Fermi level, in eV", "methods_and_checks": ["Plane-wave PAW DFT in VASP 6.6.1, as the difference of total energies with and without a core hole, corrected on a surface for the hole's periodic images. Each functional takes the same structure, which r²SCAN+rVV10 in our DFT code relaxed, mostly from a learned potential's proposal. Each element's binding energies are tied to one measured line, so the functionals' agreement on their size shows little, and it's their changes between members that test them. The runs have a frozen core, and on our test molecules r²SCAN's 2p shifts of Al, Si, P and S were on average 6 to 7% larger than all-electron PySCF's, by up to 0.6 eV, and some metals' were off by as large a share or more. A small shift whose initial- and final-state parts nearly cancel can be off by a larger one. A member with unlike atoms of an element gives the sort that its note names. Unless the quantity names an element, that atom can be of another element from one member to the next, as the one that binds comes first. Outside metals each face has its own zero, its vacuum level, so a change of binding energy between faces includes that of their potentials, and spectra wouldn't show it as it stands. Members can differ in their site and coverage, and their own records have the known errors."], "members": [{"member": "HCOOH", "note": "1s of C in HCOOH, bonded to H and 2 O, and to W of the surface; its sort is unchecked against measurements", "r²SCAN": 286.36, "RPBE": 286.35, "PBEsol": 286.46}, {"member": "AcOH", "note": "1s of C in AcOH, bonded to 2 O and C, and to W of the surface; its sort is unchecked against measurements", "r²SCAN": 286.5, "RPBE": 286.49, "PBEsol": 286.65}, {"member": "EtCOOH", "note": "1s of C in EtCOOH, bonded to 2 O and C, and to W of the surface; its sort is unchecked against measurements", "r²SCAN": 286.43, "RPBE": 286.43, "PBEsol": 286.58}, {"member": "CF3COOH", "note": "1s of C in CF3COOH, bonded to 2 O and C, and to W of the surface; its sort is unchecked against measurements", "r²SCAN": 286.84, "RPBE": 286.8, "PBEsol": 286.94}], "agreement": {"margin": 0.1, "all methods": {"on_each_member's_sign": {"agree": 4, "disagree": 0}, "on_each_pair's_order": {"agree": 4, "disagree": 0, "too_close_to_tell": 2}}, "RPBE against r²SCAN": {"on_each_member's_sign": {"agree": 4, "disagree": 0}, "on_each_pair's_order": {"agree": 4, "disagree": 0, "too_close_to_tell": 2}, "mean_difference": -0.015, "mean_absolute_difference_as_percent_of_the_mean_size": 0.0, "mean_absolute_difference_in_changes_between_members_as_percent_of_their_mean_size": 7.9}, "PBEsol against r²SCAN": {"on_each_member's_sign": {"agree": 4, "disagree": 0}, "on_each_pair's_order": {"agree": 4, "disagree": 0, "too_close_to_tell": 2}, "mean_difference": 0.125, "mean_absolute_difference_as_percent_of_the_mean_size": 0.0, "mean_absolute_difference_in_changes_between_members_as_percent_of_their_mean_size": 13.2}}}, {"quantity": "shift from the substrate's own line, of a surface atom that the species has changed, in eV", "methods_and_checks": ["Plane-wave PAW DFT in VASP 6.6.1, as the difference of total energies with and without a core hole, corrected on a surface for the hole's periodic images. Each functional takes the same structure, which r²SCAN+rVV10 in our DFT code relaxed, mostly from a learned potential's proposal. Each element's binding energies are tied to one measured line, so the functionals' agreement on their size shows little, and it's their changes between members that test them. The runs have a frozen core, and on our test molecules r²SCAN's 2p shifts of Al, Si, P and S were on average 6 to 7% larger than all-electron PySCF's, by up to 0.6 eV, and some metals' were off by as large a share or more. A small shift whose initial- and final-state parts nearly cancel can be off by a larger one. A member with unlike atoms of an element gives the sort that its note names. Unless the quantity names an element, that atom can be of another element from one member to the next, as the one that binds comes first. Outside metals each face has its own zero, its vacuum level, so a change of binding energy between faces includes that of their potentials, and spectra wouldn't show it as it stands. Members can differ in their site and coverage, and their own records have the known errors."], "members": [{"member": "HCOOH", "note": "4f7/2 of surface W bonded to 10 W, and to O of the species; its sort is unchecked against measurements", "r²SCAN": -0.01, "RPBE": -0.02, "PBEsol": -0.01}, {"member": "AcOH", "note": "4f7/2 of surface W bonded to 10 W, and to O of the species; its sort is unchecked against measurements", "r²SCAN": 0.0, "RPBE": 0.0, "PBEsol": 0.01}, {"member": "EtCOOH", "note": "4f7/2 of surface W bonded to 10 W, and to O of the species; its sort is unchecked against measurements", "r²SCAN": -0.01, "RPBE": 0.0, "PBEsol": 0.01}, {"member": "CF3COOH", "note": "4f7/2 of surface W bonded to 10 W, and to O of the species; its sort is unchecked against measurements", "r²SCAN": 0.0, "RPBE": 0.0, "PBEsol": 0.02}], "agreement": {"margin": 0.1, "all methods": {"on_each_member's_sign": {"agree": 0, "disagree": 0, "too_close_to_tell": 4}, "on_each_pair's_order": {"agree": 0, "disagree": 0, "too_close_to_tell": 6}}, "RPBE against r²SCAN": {"on_each_member's_sign": {"agree": 0, "disagree": 0, "too_close_to_tell": 4}, "on_each_pair's_order": {"agree": 0, "disagree": 0, "too_close_to_tell": 6}, "mean_difference": 0.0, "mean_absolute_difference_as_percent_of_the_mean_size": null, "mean_absolute_difference_in_changes_between_members_as_percent_of_their_mean_size": null}, "PBEsol against r²SCAN": {"on_each_member's_sign": {"agree": 0, "disagree": 0, "too_close_to_tell": 4}, "on_each_pair's_order": {"agree": 0, "disagree": 0, "too_close_to_tell": 6}, "mean_difference": 0.0125, "mean_absolute_difference_as_percent_of_the_mean_size": null, "mean_absolute_difference_in_changes_between_members_as_percent_of_their_mean_size": null}}}]}